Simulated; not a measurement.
{"material": "amorphous Al₆₁P₂₅Si₁₄ oxide", "nominal_atomic_percent": {"Al": 21.63, "O": 64.54, "P": 8.87, "Si": 4.96}, "how_its_cells_were_made": "The learned potential PET-MAD-S 1.6 cooled 6 melts of about 101 atoms (starting temperature 3400 to 4200 K) at 74 to 92 K/ps, with its pressure corrected to DFT's, to 45% of their starting temperature, and then to 300 K in a few ps. VASP, in r²SCAN+rVV10 without spin, then relaxed each glass's atoms and volume at 0 K. Springs kept the hot anions from pairing. So fast a quench leaves more disorder than a real glass has, and the composition may really crystallise or unmix.", "cell": "Number 2 of 6. One cell's values scatter about the glass's.", "atoms_in_the_cell": {"Al": 23, "O": 67, "P": 9, "Si": 5}, "structure": {"method": "A learned potential's quench, last relaxed in r²SCAN+rVV10 by our DFT code.", "cubic_cell_side_angstrom": 10.784, "positions_angstrom": {"Al": [[7.23, 1.49, 10.26], [8.01, 9.97, 3.56], [2.21, 7.29, 5.04], [6.45, 4.89, 6.38], [2.98, 9.33, 10.61], [8.59, 4.47, 4.15], [4.89, 2.79, 6.01], [1.94, 0.22, 8.88], [2.43, 3.89, 1.94], [10.15, 0.42, 7.05], [5.53, 3.44, 3.35], [7.74, 7.31, 5.24], [1.95, 7.82, 8.01], [10.63, 9.11, 9.07], [2.05, 0.52, 1.42], [2.2, 1.36, 6.09], [3.53, 7.02, 1.91], [4.42, 3.44, 8.95], [4.01, 6.59, 6.97], [1.2, 8.42, 2.49], [0.13, 2.46, 1.22], [8.06, 6.2, 0.16], [3.11, 5.99, 10.28]], "O": [[2.64, 7.6, 3.34], [0.5, 9.43, 3.67], [5.2, 7.36, 1.92], [5.03, 3.87, 1.77], [6.67, 7.17, 3.84], [6.57, 8.54, 8.95], [7.0, 1.92, 1.24], [3.24, 7.62, 0.24], [10.33, 9.86, 6.05], [9.92, 3.52, 7.54], [8.89, 9.26, 8.58], [5.01, 3.88, 7.4], [0.5, 7.39, 5.23], [4.57, 4.91, 10.04], [4.71, 10.35, 4.61], [2.78, 0.55, 7.44], [0.46, 1.72, 6.23], [1.96, 9.2, 9.15], [9.31, 2.63, 1.92], [7.96, 1.02, 3.39], [3.09, 2.93, 5.91], [6.44, 0.31, 9.14], [9.51, 5.45, 3.04], [1.64, 2.14, 2.1], [0.27, 7.67, 8.19], [8.58, 0.34, 10.77], [7.62, 7.31, 1.45], [0.55, 2.78, 10.25], [0.94, 4.25, 5.64], [2.67, 3.01, 8.73], [2.93, 8.01, 6.48], [9.47, 3.21, 4.9], [3.02, 5.72, 5.65], [7.49, 3.64, 7.17], [3.19, 6.62, 8.53], [7.88, 5.52, 5.35], [0.06, 0.62, 1.03], [7.01, 4.86, 0.28], [4.5, 9.58, 9.6], [8.29, 2.61, 9.32], [10.27, 9.21, 0.03], [0.58, 4.35, 1.78], [2.99, 5.5, 1.35], [8.93, 8.41, 4.39], [9.16, 9.9, 2.13], [2.84, 4.13, 3.62], [5.59, 4.06, 4.98], [1.98, 9.48, 1.37], [4.74, 1.94, 3.9], [1.65, 5.02, 9.85], [5.67, 6.42, 6.65], [6.65, 9.31, 2.59], [3.69, 0.3, 2.34], [8.69, 1.4, 7.17], [2.57, 0.75, 4.51], [7.93, 7.69, 6.94], [5.42, 9.78, 7.21], [5.65, 2.73, 10.08], [8.24, 6.88, 9.32], [2.61, 0.41, 10.5], [0.44, 6.9, 1.99], [9.66, 5.63, 0.54], [7.37, 3.41, 3.18], [5.73, 1.34, 6.3], [0.19, 0.08, 8.56], [2.86, 3.22, 0.31], [7.19, 10.03, 5.21]], "P": [[7.97, 2.14, 2.39], [3.91, 0.62, 3.79], [6.56, 7.8, 2.44], [1.86, 3.52, 9.97], [10.44, 5.61, 1.84], [5.7, 9.84, 8.74], [7.99, 8.06, 8.4], [8.53, 2.79, 7.83], [9.65, 10.39, 0.79]], "Si": [[5.63, 4.1, 0.29], [10.56, 3.22, 6.04], [2.47, 4.25, 5.15], [10.48, 8.76, 4.9], [5.86, 10.61, 5.82]]}}, "density": {"method": "The volume that VASP's r²SCAN+rVV10 gave after the learned potential's quench.", "known_error": "It was 4% from the measured density (root mean square) in 45 oxide glasses and dense films.", "g_per_cm3": 2.8}, "thermal_conductivity": {"method": "Calculated by the harmonic theory of Allen and Feldman, in r²SCAN+rVV10 without spin, by our plane-wave PAW DFT code. That relaxed the cell's atoms again at its volume, to 0.003 eV/Å, and found its force constants by perturbation theory, at 500 eV and Γ. They were interpolated to 4×4×4 wavevectors, with the long-ranged forces of the Born charges. A mode's diffusivity sums its couplings to the others by the heat flux, and we gave that sum's delta function a Gaussian's standard deviation of 1.5 meV, which is four spacings of the lower half of the modes. The modes have Bose–Einstein statistics, and the structure is frozen at every temperature. Anharmonicity, the long free paths of sound waves, any electrons' heat and a film's interfaces are left out.", "known_error": "It usually reads low, and it failed its check on films. For about 55 bulk oxide glasses at room temperature, it gave a median 0.8 of the measured value, and 0.65 to 1.1 for eight in ten. About a quarter of those were measured as diffusivities, which we multiplied by our own heat capacities. For 19 oxide and nitride films the median was 0.8 too, but that range was 0.5 to 1.6, and it predicted the changes between one laboratory's films no better than assuming none. In–Zn and In–Ga–Zn oxides read 0.45 to 0.75, and no oxide of Hf or Zr could be checked. Other temperatures are nearly unchecked, and the cold values can be much lower still, as Si₃N₄'s was at 100 K.", "at_300_k_w_per_m_k": 1.05, "along_x_y_and_z_at_300_k_w_per_m_k": [1.07, 0.928, 1.14], "by_temperature_w_per_m_k": {"100 K": 0.474, "150 K": 0.689, "200 K": 0.846, "250 K": 0.961, "300 K": 1.05, "400 K": 1.16, "500 K": 1.23, "600 K": 1.27}}, "dielectric_response": {"method": "Perturbation theory in r²SCAN+rVV10 by our DFT code, on a shifted 2×2×2 mesh, with the ions' part from the harmonic modes at Γ. One soft mode can dominate that part in a cell.", "known_error": "These weren't themselves checked against measurements. In 356 oxide cells both constants were a median 2% above those of a method in VASP, whose static constant erred by about 25% against measured oxides. That one was 1.6 to 1.8 times too high for five of nine films with much La or Zr, and only 0.4 to 0.6 of the four highest measured constants, those of Nb₂O₅, SrTa₂O₆, LaLuO₃ and a bismuth borate.", "electronic_dielectric_constant": 2.51, "static_dielectric_constant": 6.15, "mean_born_charges_e": {"Al": 2.81, "O": -1.68, "P": 3.54, "Si": 3.17}}, "run_times": ["r²SCAN+rVV10 relaxation, perturbation theory with a field and Allen–Feldman sums in our DFT code (104 atoms): 386 s on 16 vCPUs (AMD EPYC)."]}